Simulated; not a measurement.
{"formula": "Na2UO4", "space_group": "Pbam", "property": "Bader charges", "method": {"name": "r²SCAN, with Bader's analysis of the density", "program": "our DFT code", "known_error": "In our tests on over 100 crystals, our DFT code's and VASP's mean charges of an element differed by 0.01 e in the median, and by about 0.3 e at most, in perchlorates, where our DFT code's match a calculation with all the electrons."}, "notes": ["Sites are numbered by element in the order of the structure's list, and are given only where an element's atoms differ by 0.05 e or more.", "A Bader charge is not an oxidation state: in a salt it's usually smaller, and in an alloy it also counts how the atoms share the space.", "Our own script averages the atoms' charges, and gives any maximum of the density on a bond between two like atoms of a non-metal or metalloid to those atoms.", "The values leave out spin–orbit coupling.", "The remaining notes are on the crystal's structure and ground state.", "Where empty 5f levels set the gap, that in r²SCAN can be far narrower than a hybrid functional's, and we haven't tested it against measurement.", "With spin–orbit coupling a gap in r²SCAN is usually too narrow, so it needn't be nearer the real one than the gap without."], "structure": {"cell": {"a": 5.686, "b": 9.694, "c": 3.51}, "sites": [["Na", "4g", 0.0582, 0.3158, 0], ["U", "2b", 0, 0, 0.5], ["O", "4g", 0.211, 0.0543, 0], ["O", "4h", 0.1459, 0.8216, 0.5]], "relaxed_in": "r²SCAN", "starting_structure": "a calculated one from the Materials Project"}, "values": {"mean_charges_e": {"Na": 0.89, "U": 2.94, "O": -1.18}, "charges_of_unlike_sites_e": {"O1": -1.21, "O2": -1.14}, "mean_basin_volumes_Å3": {"Na": 8.4, "U": 14.9, "O": 16.3}}, "ground_state": {"method": "r²SCAN", "program": "our DFT code", "energy_above_hull_meV_per_atom": 0, "magnetic_order": "none"}, "run_times": {"this_property": ["Our DFT code, r²SCAN single point with Bader charges (14 atoms, 192 k-points): 29 s on 4 vCPUs (AMD EPYC)."]}}